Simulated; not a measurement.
{"formula": "MnPd12Cu6", "space_group": "R-3", "property": "magnetic moments under pressure", "method": {"name": "r²SCAN, from cells of slightly less and more volume with the shape and atoms relaxed, at 0 K", "program": "dft", "known_error": "In our tests of r²SCAN on three strongly magnetic metals, the net moment's fall with pressure was within 12% of the measured one in two of them, but three times too small in YFe₂, and in 29 crystals whose d ln m/d ln V was 1 or more, another meta-GGA found no magnetic order in half, and typically differed by a factor of two in the rest."}, "notes": ["The remaining notes are on the crystal's structure and ground state.", "r²SCAN can give a metal moments that are too large, or that the real one lacks, and can choose the wrong order."], "structure": {"cell": {"a": 11.768, "c": 6.618}, "sites": [["Mn", "3a", 0, 0, 0], ["Pd", "18f", 0.0138, 0.1414, 0.6649], ["Pd", "18f", 0.0672, 0.5603, 0.6708], ["Cu", "18f", 0.0343, 0.2808, 0.3298]], "relaxed_in": "r²SCAN", "starting_structure": "a calculated one from the Alexandria database"}, "values": {"log_moment_slope_with_log_volume": 0.23, "hydrostatic_bulk_modulus_GPa": 171}, "ground_state": {"method": "r²SCAN", "program": "dft", "energy_above_hull_meV_per_atom": 27, "magnetic_order": "antiferromagnetic"}, "notes_on_the_results": {"notes": ["With 2% less and more volume (steps of 0.02 in ln V), and the shape and atoms relaxed, in the same magnetic order, the pressure changes by +3.60 and −3.24 GPa, which is a bulk modulus of 171 GPa. Each 1% of volume changes a by 0.34% and c by 0.33%.", "The integral of the spin density's size, which is 0.27 μB per atom, changes by −0.48% when squeezed and by +0.45% when stretched, so d ln m/d ln V is 0.23."]}, "run_times": {"this_property": ["r²SCAN relaxation in a fixed cell, 5 runs (38 atoms, 196 k-points, spin-polarised): from 92 s (1 step) to 2.8 min (3 steps) on 16 vCPUs (Intel Xeon), summing to 10 min."]}}